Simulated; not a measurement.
{"formula": "Gd2AsCl2", "space_group": "P-3m1", "property": "band gap", "method": {"name": "HSE06, without phonons or spin–orbit coupling", "program": "dft", "known_error": "In our tests HSE06 left no gap in two magnets that are measured to have one of about 1 eV or more."}, "notes": ["The calculation keeps the crystal's symmetry, so it could miss a gap that needs orbitals or charges to order, or atoms to pair.", "The remaining notes are on the crystal's structure and ground state.", "Without a U, r²SCAN+rVV10 can turn an insulating oxide or halide with moments into a metal."], "caution": "The crystal's structure or ground state is in some doubt; see the notes after the results.", "values": {"band_gap_eV": 0.0}, "structure": {"cell": {"a": 4.044, "c": 9.243}, "sites": [["Gd", "2d", "1/3", "2/3", 0.1756], ["As", "1a", 0, 0, 0], ["Cl", "2d", "1/3", "2/3", 0.6517]], "relaxed_in": "r²SCAN+rVV10", "starting_structure": "a calculated one, made by putting other elements into a structure from the Materials Project or the Crystallography Open Database and relaxing it with the learned potential PET-OMat"}, "ground_state": {"method": "r²SCAN+rVV10", "program": "dft", "energy_above_hull_meV_per_atom": 0, "band_gap_eV": 0.0, "magnetic_order": "antiferromagnetic"}, "notes_on_the_results": {"notes": ["The remaining notes are on the crystal's structure and ground state.", "r²SCAN+rVV10 can choose the wrong magnetic order in a metal."]}, "run_times": {"this_property": ["HSE06 single point with band energies (10 atoms, 98 k-points, bands at 10 k-points, spin-polarised): 70 s on 16 vCPUs (AMD EPYC).", "HSE06 single point with band energies (10 atoms, 98 k-points, bands at 10 k-points, spin-polarised): 1.8 min on 32 vCPUs (Intel Xeon).", "PBEsol+U single point, 2 runs (10 atoms, 16 k-points, spin-polarised): 3 to 6 s each on 4 vCPUs.", "PBEsol+U search for the lowest filling of the orbitals (10 atoms, 16 k-points, spin-polarised, light settings): 53 s on 4 vCPUs (Intel Xeon Platinum 8488C).", "Together these used 80 vCPU-minutes."]}}